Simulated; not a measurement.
{"formula": "Ba5ZrN4F2", "space_group": "Amm2", "property": "refractive index and optical absorption", "method": {"name": "r²SCAN by independent particles, moved to HSE06's gap, without excitons, local fields, phonons or spin–orbit coupling", "program": "dft", "known_error": "In our tests on 54 crystals with direct gaps over 1.2 eV, it missed the refractive index measured below the gap by 3% on average, while Abbe numbers were about a quarter too high, and absorption near the edge was often only half the measured."}, "notes": ["The onsets share the error of HSE06's gap. In our tests on 150 semiconductors to which it gave 1 to 4 eV, HSE06 missed the measured gap by 0.3 eV on average, and was up to about 1 eV too narrow in ionic ones.", "The remaining notes are on the crystal's structure and ground state.", "The gap in r²SCAN is typically 20 to 30% too narrow, by our tests."], "caution": "Some of these results are doubtful; see the notes after them.", "structure": {"cell": {"a": 7.802, "b": 10.595, "c": 6.431}, "sites": [["Ba", "2a", 0, 0, 0], ["Ba", "8f", 0.2785, 0.1802, 0.4903], ["Zr", "2b", 0.5, 0, 0.0132], ["N", "4c", 0.2805, 0, 0.2041], ["N", "4e", 0.5, 0.1608, 0.8215], ["F", "4d", 0, 0.2116, 0.7641]], "relaxed_in": "r²SCAN", "starting_structure": "a calculated one from the Alexandria database"}, "values": {"refractive_index_at_long_wavelengths": 2.32, "electronic_permittivity": 5.39, "refractive_index_at_589_nm": 2.57, "refractive_index_at_589_nm_by_polarisation": {"along a": 2.59, "along b": 2.66, "along c": 2.44}, "birefringence_at_long_wavelengths": 0.062, "birefringence_at_589_nm": 0.221, "abbe_number": null, "onset_of_direct_absorption_at_1_per_μm_eV": 2.18, "onset_above_band_gap_eV": 0.36, "onset_of_direct_absorption_at_10_per_μm_eV": 3.05, "direct_absorption_at_589_nm_per_μm": 0.46, "efficiency_of_an_ideal_solar_cell_0.5_μm_thick_by_direct_absorption_percent": 15.9}, "ground_state": {"method": "r²SCAN", "program": "dft", "energy_above_hull_meV_per_atom": 35, "magnetic_order": "none"}, "notes_on_the_results": {"notes": ["Every transition is moved up by 0.53 eV, which makes the least direct gap 1.84 eV, as in HSE06. The band gap in HSE06 is 1.81 eV, and without phonons nothing is absorbed between the two.", "The transition across r²SCAN's least direct gap, at Γ, is forbidden or nearly so: its Kane energy 2|p|²/m is under 0.01 eV. The first transition at that point whose mean Kane energy is 1 eV or more lies 1.75 eV higher.", "Direct absorption that is under 1 per μm, but can still matter in a thick piece, begins at the least direct gap of 1.84 eV.", "Some polarisation reaches 1 per μm at 2.11 eV, and at 2.69 eV all of them do, a spread of 0.59 eV. By axis, it is first reached at 2.40 eV along a, 2.11 eV along b and 2.69 eV along c.", "Up to 9 eV, the mean ε₂, smoothed, has a peak of 6.4 at 5.2 eV.", "Light of 589 nm lies above the direct gap, so the index there is the real part of a complex one, which we haven't tested and which can change fast with the wavelength. The mean index rises by 0.1701 from 656 to 486 nm, for an Abbe number of 9.2, which doesn't count, since the crystal absorbs at or near those wavelengths.", "Sunlight (AM1.5G) offers 19.3 mA/cm² above the band gap of 1.81 eV, of which a film 500 nm thick on a mirror, with no reflection at its front, absorbs 11.5. With only the radiative loss of a perfect absorber with that gap, a film's efficiency would be 15.9%."]}, "run_times": {"this_property": ["HSE06 single point with band energies (12 atoms, 84 k-points, bands at 3 k-points): 31 s on 16 vCPUs (AMD EPYC).", "r²SCAN single point with independent-particle optics, 2 runs (12 atoms, 60 k-points): 25 s (1 k-point for the optics, 48 empty bands) and 11 min (81 empty bands) on 4 vCPUs (AMD EPYC).", "Together these used 54 vCPU-minutes."]}}